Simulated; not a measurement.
{"formula": "CaYMgZn", "space_group": "P4mm", "property": "magnetic ground state among collinear orders", "method": {"name": "r²SCAN", "program": "dft", "known_error": "On metals with no moment on V to Ni or in an f shell in our tests, it told rightly whether a magnet has a net moment or is an antiferromagnet in 4 of 7, gave moments to 7 of 18 that have no magnetic order, and made weak magnets' moments several times too large. Its competing phases and elements may have used any of our builds. Put on one zero, their energies agreed within 0.13 meV per atom in nine of ten, but about one magnetic run in fifty ended in another state."}, "notes": ["The moments are spins alone, and a site's is that within a sphere whose radius is about 0.4 of its atom's shortest bond.", "The polarisation is averaged over about 0.1 eV."], "caution": "Some of these results are doubtful; see the notes after them.", "structure": {"cell": {"a": 3.685, "c": 7.752}, "sites": [["Ca", "1a", 0, 0, 0], ["Y", "1a", 0, 0, 0.4476], ["Mg", "1b", 0.5, 0.5, 0.7125], ["Zn", "1b", 0.5, 0.5, 0.2423]], "relaxed_in": "r²SCAN", "starting_structure": "a calculated one from the Alexandria database"}, "values": {"magnetic_order": "ferromagnetic", "kind_of_order_is_decided_in_this_method": false, "net_moment_μB_per_formula_unit": 0.41, "magnetisation_T": 0.045, "site_moments_μB": {"Y": 0.14, "Mg": 0.04}, "spin_polarisation_at_fermi_level_percent": 0, "list_of_orders": [{"order": "spins opposed in all of the Y–Y pairs at 7.78 Å", "energy_meV_per_magnetic_atom": -1.0}, {"order": "parallel spins", "energy_meV_per_magnetic_atom": 0}]}, "ground_state": {"method": "r²SCAN", "program": "dft", "energy_above_hull_meV_per_atom": 41}, "notes_on_the_results": {"notes": ["By their coarse meshes of k-points, the list's energies can be several meV off.", "The magnetic order is undecided, since the lowest states are too close to rank with confidence. One of them has opposed spins and no net moment, and the values are for another. DFT often gives a metal weak moments that the real one lacks, so this one's may not be real.", "This is the lowest state found from seven collinear starts. The list's distances and energies, per Y, are from rougher runs with fewer k-points, on the structure relaxed from parallel spins. With the two compared states relaxed and with the full k-points, none of them lies lower."]}}